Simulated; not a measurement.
{"formula": "Cu2Al2TeSe3", "space_group": "C2", "property": "spontaneous polarisation and its reversal", "method": {"name": "r²SCAN, with a search for a non-polar structure from which the Berry phase could be followed, at 0 K", "program": "The DFT code, with our own scripts for that search", "known_error": "The error of these figures isn't known, since our tests against measurement counted no such run."}, "notes": ["Of six far references that were found, DFT was given only the two that a learned potential, PET-OMat, chose after relaxing each itself. No value here is the potential's.", "References were sought only in the crystal's primitive cell. An antipolar order that needs a larger cell wasn't tried, and could lie far lower, even below the crystal.", "The search can miss a real ferroelectric, as in our tests it did NaNO₂, which reverses by turning its groups.", "The values leave out spin–orbit coupling.", "The remaining notes are on the crystal's structure and ground state.", "r²SCAN puts Cu's and Ag's filled d levels too high, so such a compound's gap is typically 0.6 to 1.1 eV too narrow, and can close."], "caution": "Some of these results are doubtful; see the notes after them.", "values": {"spontaneous_polarisation_μC_per_cm2": null, "switching_barrier_upper_bound_meV_per_atom": null, "polar_well_depth_upper_bound_meV_per_atom": null, "ideal_switching_field_upper_bound_MV_per_cm": null}, "structure": {"cell": {"a": 12.59, "b": 5.707, "c": 5.71, "beta": 116.33}, "sites": [["Cu", "4c", 0.1308, 0, 0.8678], ["Al", "4c", 0.1294, 0.5241, 0.3908], ["Te", "2a", 0, 0.2559, 0], ["Se", "2b", 0, 0.7636, 0.5], ["Se", "4c", 0.25, 0.2647, 0.746]], "relaxed_in": "r²SCAN", "starting_structure": "a calculated one from the Open Quantum Materials Database"}, "ground_state": {"method": "r²SCAN", "program": "dft", "energy_above_hull_meV_per_atom": 16, "magnetic_order": "none"}, "notes_on_the_results": {"notes": ["This run failed a check, so its figures are only in these notes, as calculated, and aren't given as values. The non-polar structure that was found is so distant that, without a firm path to it, it says little of the polar well.", "No polarisation or barrier is given. The reference is a non-polar structure halfway to the reversed crystal, but it has no gap, or one under 0.15 eV, in r²SCAN (whose gaps are usually too narrow). Each atom is taken straight to a nearby place of its kind in the reversed copy, so routes on which a group turns far, and most on which layers slide, aren't tried.", "Relaxed with its symmetry held, the reference has space group C2/m, and came out 365 meV per atom above the crystal.", "With its own axes and origin, it has a = 8.854 Å, b = 7.835 Å, c = 6.743 Å and beta = 129.98°, with Cu at 4i (0.1712, 0, 0.516), Al at 4i (0.3682, 0, 0.2118), Te at 2a (0, 0, 0), Se at 2b (0, 0.5, 0) and Se at 4h (0, 0.2589, 0.5).", "Another reference, in space group Immm, lies 683 meV per atom above the crystal. It gives no polarisation, since it has no gap, or one under 0.15 eV, in r²SCAN (whose gaps are usually too narrow).", "The reference lies so high that it says little of how firmly the crystal is polar, and no depth is given for the polar well.", "The search found only far references, which take a large shear, or a shift of over 1.2 Å for some atom or 0.56 Å as a root mean square. A real crystal may well not switch by so long a route."]}, "run_times": {"this_property": ["The learned potential PET-OMat, screening of polarisation-switching paths (8 atoms, 6 paths): 33 s on 4 vCPUs (AMD EPYC).", "r²SCAN relaxation (8 atoms, 64 k-points, 18 steps): 37 s on 4 vCPUs (AMD EPYC).", "r²SCAN relaxation, 6 runs (8 atoms): from 14 s (560 k-points, 4 steps) to 48 s (567 k-points, 6 steps) on 16 vCPUs, summing to 2.6 min.", "r²SCAN single point (8 atoms, 560 k-points): 22 s on 4 vCPUs (AMD EPYC).", "Together these used 48 vCPU-minutes."]}}